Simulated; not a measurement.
{"formula": "Al2Si4O11", "space_group": "P-1", "property": "point defect", "of": {"defect": "Al on Si's site", "site": ["Si", "2i", 0.4129, 0.137, 0.2993]}, "method": {"name": "HSE06 supercell at one k-point, with the atoms held where r²SCAN+rVV10 left them after a search in PBEsol, and corrected for its size", "program": "VASP 6.6.1, with our DFT code for the band gap and the permittivities, and pydefect 0.10.1 for the correction", "known_error": "This sort of defect wasn't checked systematically, but donors' levels deeper than 0.1 eV were 0.3 eV from measured ones on average, and anion vacancies' 0.5 eV; it binds localised holes less deeply than our study in r²SCAN, by up to 2 eV in the widest gaps."}, "notes": ["Only the nearest neighbours are listed, so longer bonds may be left out.", "The remaining notes are on the crystal's structure and ground state.", "The gap in r²SCAN+rVV10 is typically 20 to 30% too narrow, by our tests."], "caution": "Some of these results are doubtful; see the notes after them.", "values": {"host_band_gap_eV": 6.12, "stable_charges": [0, -1], "further_charges_may_be_stable": true, "transition_levels": [{"charges": "0/-1", "above_valence_band_eV": 0.91, "below_conduction_band_eV": 5.2}]}, "structure": {"cell": {"a": 5.182, "b": 5.189, "c": 9.364, "alpha": 85.86, "beta": 79.27, "gamma": 61.36}, "sites": [["Al", "2i", 0.1879, 0.1873, -0.0002], ["Si", "2i", 0.2324, 0.5103, 0.7021], ["Si", "2i", 0.4129, 0.137, 0.2993], ["O", "1a", 0, 0, 0], ["O", "2i", 0.0613, 0.2812, 0.3687], ["O", "2i", 0.1163, 0.4895, 0.8749], ["O", "2i", 0.3998, 0.1813, 0.6319], ["O", "2i", 0.461, 0.6432, 0.6755], ["O", "2i", 0.449, 0.0757, 0.1259]], "relaxed_in": "r²SCAN+rVV10", "starting_structure": "a measured one from the Crystallography Open Database"}, "ground_state": {"method": "r²SCAN+rVV10", "program": "our DFT code", "energy_above_hull_meV_per_atom": 56, "magnetic_order": "none"}, "notes_on_the_results": {"notes": ["Charges from +1 to −1 were calculated, in a supercell of 68 atoms whose images lie 10.4 Å apart. There, at one mean-value k-point, away from Γ, VASP relaxed eight defect structures with PBEsol, and then, with r²SCAN+rVV10, the best at each charge that the defect held. A relaxation stops, often at its first step in the second functional, once it is predicted to gain under 4 meV more in the first or 8 meV in the second, and that gain is counted. One that runs out of steps may have up to 50 meV left. The size correction (after Kumagai and Oba) uses a static permittivity of 4.1 to 5.8 by axis. Of two sites it is on the one that is lowest at a charge of −1, by 0.06 eV in PBEsol. Its other charges were started only there, and on another site its levels may differ.", "VASP then ran HSE06 on two of the defect's structures and on the perfect cell, with the atoms held. Those are the states that were stable in r²SCAN or might become so, and the hybrid hasn't tested any other charge. The valence-band top is the perfect cell's highest level, moved by r²SCAN's step from its k-point to the true top, and the gap of 6.1 eV is HSE06's by our DFT code.", "As the Fermi level rises through the gap, the defect's charge goes from 0 to −1. (0/−1) lies 0.91 eV above the valence-band top and 5.20 eV below the conduction-band bottom. No positive state was found to be stable in the gap (but no starting structure put a second hole into the first one's distortion).", "Counting from the valence-band top, the study from r²SCAN+rVV10's energies, in the same gap, has (0/−1) at 2.08 eV. That study's energy at a charge of 0 isn't plain r²SCAN's, whose self-interaction tends to spread a carrier. The trapped hole's energy is taken from its orbital, as calculated in the same structure without that carrier.", "At a charge of −1, it has 4 O at 1.72 to 1.77 Å, where Si had 4 O at 1.61 to 1.64 Å. At a charge of 0, with one unpaired electron and 78% of the atoms' spin on one O, it has 4 O at 1.72 to 1.80 Å, where Si had 4 O at 1.61 to 1.64 Å.", "With self-interaction taken out, the study in r²SCAN traps a hole 2.08 eV from the valence-band top, at a charge of 0. Methods can differ by half an eV or more on such a carrier, even on one structure.", "HSE06 often makes so wide a gap too narrow, by a few tenths of an eV or, in the widest, by over 2 eV, so levels may lie further from one edge or both than is given, and one just inside the true gap may be missed."]}, "run_times": {"this_property": ["Our DFT code, r²SCAN single point (17 atoms, 60 k-points): 8 s on 4 vCPUs (AMD EPYC).", "Our DFT code, r²SCAN single point (17 atoms, 196 k-points): 7 s on 16 vCPUs (AMD EPYC).", "Our DFT code, r²SCAN single point with band energies, 2 runs (17 atoms): 7 s (60 k-points, bands at 132 k-points) and 7 s (108 k-points, bands at 4 k-points) on 16 vCPUs (AMD EPYC).", "Our DFT code, r²SCAN single point with band energies (17 atoms, 60 k-points, bands at 7 k-points): 7 s on 4 vCPUs (AMD EPYC).", "Our DFT code, HSE06 single point with band energies (17 atoms, 30 k-points, bands at 1 k-point): 54 s on 16 vCPUs (AMD EPYC).", "Our DFT code, r²SCAN DFPT Γ-point phonons, permittivity and Born charges with their ground state (17 atoms, 60 k-points, further k-points of its own for the field's response): 27 s on 16 vCPUs (AMD EPYC).", "pydefect, finite-size charge corrections, 16 runs: 2 to 4 s each on 4 vCPUs, summing to 41 s.", "Its runs, timed or not, include those on the perfect crystal, and the semilocal search for the defect's structures."]}}